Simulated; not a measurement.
{"formula": "MnTaO4", "space_group": "P2/c", "property": "surface energy and band edges", "of": {"face": "(0 1 0)", "termination": "2 O, with Mn at 0.19 Å beneath it as cut"}, "method": {"name": "r²SCAN+U (U = 1.7 eV on Mn) on a slab, with HSE06 for the band edges that are marked so", "program": "dft", "known_error": "Magnets with a gap are untested, and on ten faces of other crystals ionisation energies were on average 0.8 eV too low in r²SCAN and 0.4 eV off in HSE06, and up to 1.7 and 1.1 too low. No slab in those tests had a U."}, "notes": ["The slab was started in the crystal's magnetic order, and no other was tried at the face.", "The moments are sizes, for each element's outermost atoms, however deep those lie. Each is within a sphere whose radius is about 0.4 of its atom's shortest bond, so a change in that bond at the face changes the value by that alone.", "The cut breaks 17.3 Mn–O (2.13 Å) bonds per nm², for the two new faces together.", "In the slab's middle, the orbitals that have a U started from the crystal's own filling. Near its faces they went on from a thinner slab's, which had started from that too. The free atoms were slightly shaken. The outer ions' other fillings weren't searched, and one may lie lower.", "The slab is bare and stoichiometric. A learned potential (PET-OMat) chose its cut and starting positions, from which r²SCAN+U relaxed it, with its middle held. A reconstruction may have been missed.", "The values leave out spin–orbit coupling.", "The remaining notes are on the crystal's structure and ground state.", "In our tests on oxides, the gap in r²SCAN with a U missed measured ones by 0.5 eV on average, and was about as often too wide as too narrow.", "r²SCAN+U can choose the wrong magnetic order, or give one to a crystal that really has none."], "caution": "Some of these results are doubtful; see the notes after them.", "values": {"surface_energy_J_per_m2": 0.82, "ionisation_energy_eV": 6.3, "electron_affinity_eV": 5.37, "ionisation_energy_hse06_eV": 7.06, "electron_affinity_hse06_eV": 4.8, "gap_at_face_eV": 0.93, "tensile_surface_stress_averaged_over_directions_N_per_m": 0.3, "outer_atoms_move_out_from_slab_middle_A": {"O": -0.02}, "moment_within_spheres_of_topmost_atoms_μB": {"Mn": 3.26}, "their_moment_within_spheres_in_the_crystal_μB": {"Mn": 3.32}}, "structure": {"cell": {"a": 4.653, "b": 5.695, "c": 4.977, "beta": 92.21}, "sites": [["Mn", "2e", 0, 0.1575, 0.25], ["Ta", "2f", 0.5, 0.6681, 0.25], ["O", "4g", 0.2277, 0.124, 0.5714], ["O", "4g", 0.2779, 0.3866, 0.072]], "relaxed_in": "r²SCAN+U (U = 1.7 eV on Mn)", "starting_structure": "a calculated one from the Alexandria database", "slab": {"atoms": 72, "thickness_A": 17.1, "surface_cell": {"a": 4.98, "b": 9.31, "gamma": 87.8}}}, "ground_state": {"method": "r²SCAN+U", "program": "dft", "energy_above_hull_meV_per_atom": 8, "magnetic_order": "antiferromagnetic"}, "notes_on_the_results": {"notes": ["Relaxed in a learned potential, the crystal itself gains a little by distorting, which may have lowered this surface energy by up to 0.05 J/m².", "In HSE06 the crystal and the slab may have their open shells in different states, so its band edges are less sure.", "The surface stress isn't converged with thickness: a thinner slab gives 0.5 N/m.", "The remaining notes are on the crystal's structure and ground state.", "The crystal lies 8 meV per atom above another structure of this formula, one from the Materials Project in space group P-1."]}, "run_times": {"this_property": ["The learned potential PET-OMat, first guess at the structure, which DFT may not use (24 atoms): 10 s on 4 vCPUs (AMD EPYC).", "The learned potential PET-OMat, screening and relaxations of candidate slabs, 4 runs: from 2.0 min (at most 96 atoms, 1 face) to 6.2 min (at most 96 atoms, 10 faces) on 16 vCPUs, summing to 14 min.", "r²SCAN+U relaxation in a fixed cell, 9 runs (spin-polarised): from 69 s (48 atoms, 15 k-points, cell with vacuum, 6 steps) to 7.5 min (120 atoms, 9 k-points, cell with vacuum, 11 steps) on 16 vCPUs, summing to 33 min.", "r²SCAN+U single point, 12 runs (spin-polarised): from 14 s (24 atoms, 144 k-points) to 5.8 min (144 atoms, 12 k-points, cell with vacuum) on 16 vCPUs (AMD EPYC), summing to 21 min.", "r²SCAN+U single point with band energies, 4 runs (spin-polarised): from 25 s (24 atoms, 72 k-points, bands at 1 k-point) to 12 min (120 atoms, 16 k-points, bands at 17 k-points, cell with vacuum) on 16 vCPUs, summing to 22 min.", "r²SCAN+U single point with band energies (24 atoms, 30 k-points, bands at 1 k-point, spin-polarised): 15 s on 4 vCPUs (AMD EPYC).", "HSE06 single point with band energies (24 atoms, 30 k-points, bands at 5 k-points, spin-polarised): 35 s on 16 vCPUs (AMD EPYC).", "HSE06 single point (48 atoms, 8 k-points, spin-polarised, cell with vacuum): 96 min on 16 vCPUs (Intel Xeon).", "HSE06 single point (72 atoms, 6 k-points, spin-polarised, cell with vacuum): 50 min on 32 vCPUs (Intel Xeon).", "HSE06 single point, unfinished (96 atoms, 6 k-points, spin-polarised, cell with vacuum): 7.5 h on 32 vCPUs (Intel Xeon).", "Together these used 316 vCPU-hours.", "These runs were for 3 cuts of its faces together."]}}